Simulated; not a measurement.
{"material": "amorphous SiO₂/largely crystalline HfO₂ with an oxide layer of 75% Pm and 25% Eu", "family": "dipole layers between amorphous silica and largely crystalline hafnia", "design": {"dopant": "Eu", "codopant": "Pm", "share": 75}, "added_cations_1e14_per_cm2": {"Eu": 1.81, "Pm": 5.44}, "method": "Learned potentials made this structure. NEP89 quenched the two films, and PET-MAD relaxed them, and then, with every mass set to 25 u, melted the middle of the stack at 5000 K, held it at 3200 K for 4.5 ps, cooled it to 1400 K in 9 ps and then to 100 K, and relaxed it. r²SCAN in VASP at 420 eV (PAW, Γ point, dipole correction) then relaxed it for up to 12 steps, towards 0.12 eV/Å. Atoms tagged 0 stayed where the potentials put them, and those tagged 2 moved as one body. A threshold shift is the vacuum step of a blank, which is the same stack with a layer of HfO₂, less this stack's. The learned potential is poor for open 4f shells, so it melted Y in place of Eu, and only the DFT relaxation tells the two apart. There Eu is trivalent, with its 4f electrons held in the core, so their levels are left out of the gap. The learned potential is poor for open 4f shells, so it melted La in place of Pm, and only the DFT relaxation tells the two apart. There Pm is trivalent, with its 4f electrons held in the core, so their levels are left out of the gap. Our DFT code has no PAW file of Eu, Gd or Yb with 4f in the core, so VASP calculated these cells. The undoped ones are our DFT code's.", "check_against_measurements": "This method missed its check: for six elements, differences between mean shifts were 0.32 V off, where 0.25 was allowed and predicting no change gives 0.44. That supports a large change's direction, and not its size. The other quantities are unchecked. No measured shift was compared for Eu. No measured shift was compared for Pm.", "limits": "There is no silicon channel, gate metal or fixed charge, and the layer was put at the interface by hand. The potentials have no explicit long-range electrostatics. PET-MAD's energies favour large dipoles more than r²SCAN's do, so it probably exaggerates differences between layers. The slab's free faces can set its gap. The melt's height is fixed by an assumed volume for each oxide, which the added thickness mostly repeats.", "note": "This is one small glass. Its step scatters from glass to glass by 0.6 to 1.2 V, depending on the layer, so only the mean of many is a prediction. A state's shares are of its weight inside VASP's PAW spheres, and another division would give other shares.", "caution": "Some of these results are doubtful; see the notes after them.", "zero_of_the_shifts": "The blank only adds HfO₂ to HfO₂, which should shift nothing, yet its vacuum step lies 0.26 ± 0.05 V from that of the stack with no layer, for an unknown cause. So the zero of these shifts is unsure by about that much, and those from the blank were mostly more negative than the measured ones.", "threshold_shift_of_all_cells_V": {"mean": -0.5, "standard_error": 0.063, "cells": 128, "mean_from_the_stack_with_no_layer": -0.236}, "r2SCAN": {"vacuum_step_hafnia_less_silica_eV": -1.683, "slab_gap_eV": 3.926, "highest_filled_state_shares": {"Si": 0.01, "O": 0.94, "Hf": 0.0, "Eu": 0.06, "Pm": 0.0}, "lowest_empty_state_shares": {"Si": 0.0, "O": 0.15, "Hf": 0.85, "Eu": 0.0, "Pm": 0.0}, "threshold_shift_V": 1.062, "largest_force_left_eV_per_angstrom": 0.105, "dopants": {"Eu": {"effective_coordination_number": 5.42, "oxygen_bond_angstrom": 2.306, "share_of_its_oxygens_on_Si": 0.5, "share_of_its_oxygens_on_Hf": 0.5}, "Pm": {"effective_coordination_number": 5.78, "oxygen_bond_angstrom": 2.386, "share_of_its_oxygens_on_Si": 0.52, "share_of_its_oxygens_on_Hf": 0.59}}, "Si_O_Si_bridges": 40, "oxygens_on_one_Si": 16, "O_O_bonds": 0}, "structure_from_the_learned_potentials": {"cell_angstrom": [10.5, 10.5, 30.0], "elements": "Si O O Si Si O O O O Si O O O Si O Si O Si O O O O Si O Si Si Si Si O O Si O O O Si Si Si Si O O O O Si O O O Si O O O O O O O O Si O O O O O O O O O Si O Si O Si O Si O O O Hf O O Hf O Hf Hf Hf O O Hf Hf O Hf O O O Hf O Hf O O O O O Hf Hf O O Hf O Hf O O O O O O Hf Hf O O Hf O O O O O Hf O Hf O O O Hf O Hf O O O Hf Hf O O Hf O O O O O Eu O Pm O Pm O O Pm O Pm Pm Eu O O O Pm O O O", "tags": "01111010111010101101110001110011001101001000010100111111110111100010000121221121212121122221121111212221221111211112212212112222221221121211212111111111111111111111", "positions_angstrom": [[6.169, 8.598, 8.754], [3.343, 0.032, 13.002], [9.688, 3.19, 9.862], [10.086, 9.998, 11.099], [8.02, 2.721, 13.335], [3.147, 6.063, 6.995], [5.54, 5.713, 14.867], [7.966, 6.501, 6.251], [5.677, 7.959, 10.218], [7.74, 10.079, 13.08], [1.042, 10.358, 11.679], [3.481, 0.656, 8.414], [9.104, 3.44, 12.361], [1.668, 5.991, 7.685], [0.51, 6.613, 14.289], [1.436, 3.488, 6.386], [1.517, 7.295, 11.776], [4.562, 1.118, 15.617], [7.749, 8.847, 8.945], [3.966, 6.933, 16.586], [5.148, 1.082, 10.437], [2.686, 5.104, 11.017], [9.06, 3.06, 6.731], [9.16, 4.525, 7.376], [2.323, 1.757, 8.602], [10.218, 3.806, 11.249], [6.736, 5.42, 13.764], [1.502, 6.132, 10.665], [2.502, 4.258, 5.373], [5.231, 5.897, 5.595], [8.827, 7.877, 9.64], [0.782, 7.206, 19.327], [0.892, 1.212, 9.124], [1.892, 6.64, 9.165], [6.625, 7.675, 11.525], [1.774, 10.34, 13.138], [6.396, 6.218, 6.739], [1.718, 7.198, 13.39], [6.425, 4.864, 7.676], [9.197, 1.808, 7.765], [6.587, 9.115, 12.382], [5.918, 7.503, 7.594], [6.14, 3.351, 7.099], [2.119, 2.193, 7.05], [5.834, 2.175, 8.168], [2.851, 2.863, 9.664], [3.899, 4.96, 6.022], [0.83, 0.596, 14.226], [10.445, 3.09, 5.791], [4.702, 3.563, 6.35], [5.413, 1.514, 16.947], [3.134, 6.606, 13.822], [0.065, 5.362, 10.9], [1.121, 3.112, 11.676], [3.999, 2.296, 14.72], [2.631, 3.493, 11.139], [3.652, 3.142, 12.294], [9.263, 0.657, 10.31], [7.493, 2.953, 6.216], [6.245, 6.456, 12.545], [8.108, 7.298, 10.984], [10.132, 8.704, 10.124], [5.842, 8.807, 16.673], [9.209, 6.753, 8.583], [0.376, 6.528, 6.764], [5.028, 0.92, 8.833], [1.714, 8.803, 13.802], [9.854, 1.72, 9.247], [5.696, 10.062, 8.333], [9.309, 6.097, 7.134], [1.32, 4.409, 7.746], [5.087, 5.695, 16.461], [7.37, 10.154, 22.81], [0.699, 3.583, 14.891], [2.116, 2.419, 24.575], [5.62, 3.79, 23.1], [8.905, 6.844, 20.258], [0.211, 2.074, 19.858], [3.872, 6.374, 24.203], [2.122, 9.622, 21.087], [2.12, 3.789, 23.102], [5.416, 7.867, 18.423], [9.119, 9.04, 23.102], [2.581, 1.076, 19.391], [5.623, 5.228, 24.626], [7.21, 10.495, 20.41], [0.214, 5.732, 20.671], [7.369, 7.628, 22.618], [0.372, 6.375, 24.203], [0.367, 7.627, 22.618], [9.12, 7.67, 24.576], [5.609, 9.288, 20.985], [2.242, 10.36, 17.679], [5.622, 10.479, 24.625], [10.485, 1.85, 15.665], [7.392, 9.119, 18.906], [9.132, 4.278, 21.06], [9.649, 0.153, 16.465], [2.117, 7.669, 24.578], [0.422, 9.844, 18.834], [2.119, 9.039, 23.104], [7.372, 6.375, 24.202], [3.865, 7.627, 22.619], [9.455, 7.545, 17.13], [0.37, 1.126, 24.2], [0.37, 10.153, 22.812], [0.527, 0.273, 20.578], [1.651, 5.206, 16.929], [1.611, 1.654, 16.954], [1.688, 8.583, 16.803], [0.366, 2.377, 22.616], [4.436, 4.262, 16.704], [8.147, 5.732, 14.413], [9.129, 3.115, 19.143], [7.351, 5.533, 20.667], [9.12, 10.478, 24.626], [3.864, 2.377, 22.617], [9.518, 8.281, 18.929], [0.372, 4.904, 22.813], [2.121, 10.478, 24.626], [3.909, 9.428, 18.697], [5.617, 2.42, 24.571], [2.078, 5.135, 21.129], [4.005, 5.513, 20.603], [2.123, 5.227, 24.627], [3.87, 1.126, 24.201], [9.117, 2.42, 24.572], [3.87, 4.904, 22.812], [5.618, 7.67, 24.574], [9.12, 3.791, 23.1], [7.527, 4.376, 19.044], [7.371, 1.127, 24.199], [3.869, 10.153, 22.812], [9.194, 9.796, 20.882], [5.857, 6.71, 20.154], [5.62, 9.041, 23.102], [3.939, 10.419, 20.459], [7.366, 2.379, 22.615], [5.656, 4.287, 21.034], [2.142, 6.894, 17.758], [9.121, 5.229, 24.626], [7.886, 1.47, 19.158], [7.371, 4.906, 22.81], [0.166, 4.602, 19.084], [3.62, 4.029, 19.356], [4.932, 1.427, 12.526], [3.605, 6.847, 19.138], [7.315, 0.072, 16.66], [9.664, 3.048, 17.222], [10.15, 8.817, 15.206], [7.417, 1.218, 12.78], [5.589, 0.296, 14.634], [2.865, 4.256, 14.681], [3.475, 10.455, 16.039], [9.8, 5.178, 15.924], [4.444, 8.595, 14.798], [1.777, 3.212, 18.518], [5.489, 1.184, 20.194], [6.724, 3.773, 13.334], [8.625, 2.375, 14.77], [5.588, 3.048, 18.695], [7.955, 9.592, 14.582], [9.176, 9.69, 12.413], [6.182, 6.181, 17.521]]}, "structure_after_r2SCAN": {"cell_angstrom": [10.5, 10.5, 30.0], "elements": "Si O O Si Si O O O O Si O O O Si O Si O Si O O O O Si O Si Si Si Si O O Si O O O Si Si Si Si O O O O Si O O O Si O O O O O O O O Si O O O O O O O O O Si O Si O Si O Si O O O Hf O O Hf O Hf Hf Hf O O Hf Hf O Hf O O O Hf O Hf O O O O O Hf Hf O O Hf O Hf O O O O O O Hf Hf O O Hf O O O O O Hf O Hf O O O Hf O Hf O O O Hf Hf O O Hf O O O O O Eu O Pm O Pm O O Pm O Pm Pm Eu O O O Pm O O O", "tags": "01111010111010101101110001110011001101001000010100111111110111100010000121221121212121122221121111212221221111211112212212112222221221121211212111111111111111111111", "positions_angstrom": [[6.169, 8.598, 8.754], [3.431, 0.092, 13.006], [9.679, 3.204, 9.827], [10.165, 10.003, 11.056], [8.068, 2.705, 13.292], [3.147, 6.063, 6.995], [5.61, 5.757, 14.78], [7.966, 6.501, 6.251], [5.718, 7.961, 10.231], [7.839, 10.069, 13.046], [1.129, 10.38, 11.619], [3.481, 0.656, 8.414], [9.122, 3.452, 12.325], [1.668, 5.991, 7.685], [0.475, 6.799, 14.261], [1.436, 3.488, 6.386], [1.515, 7.334, 11.758], [4.734, 1.248, 15.57], [7.749, 8.847, 8.945], [4.014, 7.097, 16.392], [5.171, 1.1, 10.421], [2.677, 5.129, 11.001], [9.06, 3.06, 6.731], [9.16, 4.525, 7.376], [2.323, 1.757, 8.602], [10.22, 3.824, 11.208], [6.807, 5.386, 13.715], [1.493, 6.159, 10.662], [2.502, 4.258, 5.373], [5.231, 5.897, 5.595], [8.864, 7.906, 9.616], [0.914, 7.394, 19.154], [0.892, 1.212, 9.124], [1.892, 6.64, 9.165], [6.694, 7.66, 11.516], [1.856, 10.398, 13.081], [6.396, 6.218, 6.739], [1.739, 7.264, 13.369], [6.425, 4.864, 7.676], [9.197, 1.808, 7.765], [6.667, 9.075, 12.422], [5.918, 7.503, 7.594], [6.14, 3.351, 7.099], [2.119, 2.193, 7.05], [5.834, 2.175, 8.168], [2.872, 2.867, 9.658], [3.899, 4.96, 6.022], [0.897, 0.659, 14.157], [10.445, 3.09, 5.791], [4.702, 3.563, 6.35], [5.644, 1.655, 16.855], [3.124, 6.606, 13.806], [0.06, 5.385, 10.894], [1.115, 3.106, 11.612], [4.148, 2.426, 14.697], [2.624, 3.522, 11.122], [3.62, 3.222, 12.32], [9.286, 0.66, 10.32], [7.493, 2.953, 6.216], [6.351, 6.385, 12.466], [8.19, 7.343, 10.983], [10.19, 8.739, 10.039], [5.915, 8.936, 16.56], [9.209, 6.753, 8.583], [0.376, 6.528, 6.764], [5.028, 0.92, 8.833], [1.805, 8.874, 13.764], [9.854, 1.72, 9.247], [5.696, 10.062, 8.333], [9.309, 6.097, 7.134], [1.32, 4.409, 7.746], [5.112, 5.832, 16.349], [7.501, 10.405, 22.58], [0.816, 3.697, 14.775], [2.247, 2.67, 24.346], [5.751, 4.041, 22.87], [9.022, 7.026, 20.025], [0.29, 2.27, 19.655], [4.003, 6.624, 23.973], [2.248, 9.818, 20.894], [2.25, 4.04, 22.872], [5.492, 8.057, 18.313], [9.25, 9.291, 22.873], [2.648, 1.249, 19.264], [5.753, 5.479, 24.396], [7.343, 10.705, 20.174], [0.327, 5.916, 20.433], [7.499, 7.879, 22.389], [0.503, 6.626, 23.973], [0.498, 7.878, 22.388], [9.25, 7.921, 24.346], [5.745, 9.509, 20.754], [2.321, 10.534, 17.558], [5.752, 10.729, 24.396], [10.558, 1.974, 15.557], [7.561, 9.342, 18.682], [9.243, 4.479, 20.842], [9.749, 0.285, 16.416], [2.248, 7.919, 24.348], [0.555, 10.005, 18.695], [2.25, 9.29, 22.874], [7.502, 6.626, 23.972], [3.995, 7.878, 22.39], [9.642, 7.67, 16.955], [0.501, 1.377, 23.97], [0.5, 10.404, 22.582], [0.664, 0.492, 20.389], [1.756, 5.397, 16.753], [1.699, 1.8, 16.818], [1.79, 8.786, 16.631], [0.497, 2.628, 22.386], [4.432, 4.405, 16.606], [8.218, 5.616, 14.39], [9.24, 3.301, 18.924], [7.472, 5.712, 20.43], [9.25, 10.729, 24.396], [3.994, 2.628, 22.387], [9.647, 8.466, 18.72], [0.502, 5.155, 22.583], [2.251, 10.728, 24.397], [3.988, 9.597, 18.561], [5.748, 2.671, 24.342], [2.184, 5.187, 20.832], [4.142, 5.644, 20.373], [2.253, 5.478, 24.398], [4.001, 1.377, 23.971], [9.248, 2.671, 24.342], [4.001, 5.154, 22.583], [5.748, 7.92, 24.344], [9.251, 4.042, 22.87], [7.627, 4.546, 18.823], [7.501, 1.377, 23.969], [4.0, 10.404, 22.583], [9.311, 10.029, 20.689], [5.956, 6.895, 20.018], [5.75, 9.292, 22.872], [4.06, 10.634, 20.278], [7.496, 2.63, 22.386], [5.817, 4.465, 20.829], [2.235, 7.091, 17.563], [9.252, 5.479, 24.396], [7.97, 1.686, 18.93], [7.502, 5.156, 22.58], [0.203, 4.833, 18.836], [3.862, 4.139, 19.184], [5.035, 1.557, 12.515], [3.693, 6.985, 18.946], [7.426, 0.162, 16.497], [9.777, 3.25, 17.026], [10.299, 9.003, 15.132], [7.524, 1.197, 12.707], [5.723, 0.369, 14.59], [2.978, 4.329, 14.612], [3.621, 10.615, 15.989], [9.975, 5.328, 15.781], [4.437, 8.794, 14.782], [1.93, 3.461, 18.328], [5.602, 1.389, 19.972], [6.744, 3.726, 13.288], [8.669, 2.332, 14.72], [5.778, 3.198, 18.533], [8.114, 9.651, 14.562], [9.277, 9.662, 12.382], [6.167, 6.332, 17.444]]}, "notes_on_the_results": {"known_limit": "Where our DFT code holds a lanthanide's 4f shell in the core, it uses pslibrary's PAW files with an added f projector. That projector was set by agreement with VASP, so a repeat in VASP isn't wholly independent. "}, "run_times": ["melt and quench of 2 cells with the learned potential PET-MAD, 64 runs (164 atoms): 1,916 to 7,999 s each on 4 vCPUs (AMD EPYC, Intel Xeon).", "r²SCAN relaxation in VASP, 128 runs (164 atoms): 861 to 7,116 s each on 16 vCPUs (AMD EPYC, Intel Xeon).", "HSE06 single point in VASP, 4 runs (164 atoms): 1,146 to 2,007 s each on 16 vCPUs (AMD EPYC)."]}